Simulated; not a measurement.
{"formula": "Tl2MnGaSe4", "space_group": "I-4", "property": "Bader charges", "method": {"name": "r²SCAN+rVV10, with Bader's analysis of the density", "program": "our DFT code", "known_error": "In our tests on over 100 crystals, our DFT code's and VASP's mean charges of an element differed by 0.01 e in the median, and by about 0.3 e at most, in perchlorates, where our DFT code's match a calculation with all the electrons."}, "notes": ["A Bader charge is not an oxidation state: in a salt it's usually smaller, and in an alloy it also counts how the atoms share the space.", "Our own script averages the atoms' charges, and gives any maximum of the density on a bond between two like atoms of a non-metal or metalloid to those atoms.", "The values leave out spin–orbit coupling.", "The remaining notes are on the crystal's structure and ground state.", "Without a U, the gap in r²SCAN+rVV10 of a compound with moments on an open d shell can be several times too narrow.", "r²SCAN+rVV10 can choose the wrong magnetic order, or give one to a crystal that really has none."], "caution": "The crystal's structure or ground state is in some doubt; see the notes after the results.", "values": {"mean_charges_e": {"Tl": 0.58, "Mn": 1.11, "Ga": 1.05, "Se": -0.83}, "mean_basin_volumes_Å3": {"Tl": 29.6, "Mn": 14.1, "Ga": 14.3, "Se": 31.3}}, "structure": {"cell": {"a": 7.388, "c": 7.801}, "sites": [["Tl", "2a", 0, 0, 0], ["Tl", "2c", 0, 0.5, 0.25], ["Mn", "2b", 0, 0, 0.5], ["Ga", "2d", 0, 0.5, 0.75], ["Se", "8g", 0.1625, 0.2617, 0.6045]], "relaxed_in": "r²SCAN+rVV10", "starting_structure": "a calculated one from the Alexandria database"}, "ground_state": {"method": "r²SCAN+rVV10", "program": "our DFT code", "energy_above_hull_meV_per_atom": 71, "magnetic_order": "antiferromagnetic", "kind_of_order_is_decided_in_this_method": false}, "notes_on_the_results": {"notes": ["The remaining notes are on the crystal's structure and ground state.", "The magnetic order is undecided, since the lowest states are too close to rank with confidence.", "The gap depends on the order: in r²SCAN+rVV10 and on the same k-points, another state, with a net moment of 4.0 μB per formula unit, has a gap that is 0.15 eV narrower.", "In its magnetic order, a distortion strains the crystal by up to 0.2% and shifts atoms by up to 0.05 Å, which is averaged out in the structure that is given.", "The ground state's band edges weren't searched for again with spin–orbit coupling, so its gap with that may be too wide."]}, "run_times": {"this_property": ["Our DFT code, r²SCAN+rVV10 single point with Bader charges (32 atoms, 64 k-points, spin-polarised): 9.3 min on 16 vCPUs (Intel Xeon)."]}}